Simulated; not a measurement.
{"formula": "HfGa2", "space_group": "Cmmm", "property": "optical response and colour of a metal", "method": {"name": "r²SCAN", "program": "dft", "known_error": "In our tests on 21 metals, its reflectance near 633 nm missed the measured one by 4 percentage points in the median, but by 19 to 28 in copper, TiN and AuAl₂, and in an earlier test by 38 in VN."}, "notes": ["The spectrum is that of independent particles, without local fields or spin–orbit coupling. The free electrons' damping isn't calculated, but taken as 0.1 eV. The transitions between bands are smeared by 0.1 eV, and their lifetimes, which would smooth peaks and dips, are left out.", "A reflectance is a flat surface's at normal incidence, and the colour is that of its mirror reflection in daylight. They and ε are means over polarisations. The film is free-standing and has that mean ε, and the sunlight is AM1.5G. The sphere is far smaller than the wavelength, and a value for a range is a mean over photon energy.", "The lowest plasmon is taken as the first energy at which ε₁ rises through zero with an ε₂ under 2, or under 5 if that zero is sharp. The strongest peak of energy loss can lie far higher. Over 8 eV ε₁ often grazes zero, so the plasmon can be many eV wide, and another zero could have counted. Its energy hasn't been tested against measurement."], "values": {"unscreened_plasma_energy_of_free_electrons_eV": 4.43, "least_unscreened_plasma_energy_over_polarisations_eV": 3.69, "polarisation_of_plasmon_and_onset": "along a", "lowest_plasmon_eV": 15.66, "interband_onset_eV": null, "reflectance_percent": {"450 nm": 56, "550 nm": 55, "633 nm": 56, "650 nm": 55}, "permittivity_at_633_nm": {"ε1": 5.6, "ε2": 27}, "interband_ε2": {"0.5 eV": 51, "0.75 eV": 36, "1 eV": 32, "1.25 eV": 27, "1.5 eV": 28, "2 eV": 27, "3 eV": 21, "5 eV": 10}, "colour_CIELAB": {"L*": 79, "a*": 1, "b*": -1, "C*": 1}, "sunlight_absorbed_by_an_opaque_piece_percent": 42, "daylight_through_a_10_nm_film_percent": 17, "width_of_hyperbolic_range_eV": 0.0, "absorption_of_a_small_sphere_in_water_um2_per_um3": {"400 to 700 nm": 10, "700 to 1350 nm": 4.5}, "mean_interband_ε2_from_800_to_2500_nm": 33}, "structure": {"cell": {"a": 3.946, "b": 12.768, "c": 4.1}, "sites": [["Hf", "4i", 0, 0.3496, 0], ["Ga", "2a", 0, 0, 0], ["Ga", "2c", 0.5, 0, 0.5], ["Ga", "4j", 0, 0.1785, 0.5]], "relaxed_in": "r²SCAN", "starting_structure": "a calculated one from the Alexandria database"}, "ground_state": {"method": "r²SCAN", "program": "dft", "energy_above_hull_meV_per_atom": 0, "magnetic_order": "none"}, "notes_on_the_results": {"notes": ["The free electrons' plasma energy is 4.43 eV (4.8 along a, 4.7 along b and 3.7 along c). The plasmon is given for light polarised along a, where the crystal conducts best. That polarisation's ε₁ first rises through zero at 1.32 eV, but with an ε₂ of 28 that is too damped to count as a plasmon. The lowest zero that is sharp, or has little loss, is the plasmon at 15.66 eV.", "For light polarised along a, the ε₂ of the transitions between bands is already over 1 at 0.3 eV, the lowest energy that is looked at, so no onset is given. A clear window, in which it stays under 1 just above the plasmon, is looked for only where the plasmon lies under 5 eV.", "At 633 nm, depending on the polarisation, it reflects 56% along a, 58% along b and 53% along c, a contrast of 5 points.", "The absorption of a small sphere of it in water has no strong, clear peak between 0.5 and 5 eV, but rises to 53 μm² per μm³ by 5 eV. The sphere's plasmon needs ε₁ near −3.5 and a small ε₂.", "From 0.67 eV to 1.32 eV, ε₁ is negative for one polarisation and positive for another, and that is the widest of several such stretches. But to count as hyperbolic it has to be larger in size than ε₂ in both, and no such range is 0.05 eV wide. Within that stretch it comes nearest at 0.95 eV, where ε is −4.9 + 43i along a, −8.5 + 34i along b and 7.2 + 29i along c."]}, "run_times": {"this_property": ["r²SCAN single point with independent-particle optics (6 atoms, 576 k-points, 95 bands, k·p interpolation between the k-points): 56 s on 4 vCPUs (AMD EPYC)."]}}